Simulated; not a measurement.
{"formula": "In2VF4", "space_group": "I4/mmm", "property": "magnetocrystalline anisotropy and orbital moments", "method": {"name": "r²SCAN with spin–orbit coupling, in the projected form, by second variation", "program": "dft", "known_error": "On insulators with first-row d³ or high-spin d⁵ ions in our tests, it missed the measured anisotropy by up to 0.35 meV per magnetic atom. On eight of those in the DFT code, second variation missed by up to 0.13 meV, which was half of that crystal's measured value, and gave the wrong sign for one with a tiny anisotropy. r²SCAN has no unique form for spins that can tilt. On 60 random magnets with small cells, in the DFT code but with older PAW data and coarser k-meshes, the spin–orbit part in its multicollinear form, which we trust less, differed from the projected form's by a median of 21%, and had the other sign for 6. In the projected form, second variation came within 10% of self-consistent runs for 56 of the 58 of those that had both."}, "notes": ["In the calculated order, spins are opposed in all of the V–V pairs at 4.14 Å and in none at 5.85 Å. The real crystal's pattern can be another.", "Spin–orbit coupling is added to the collinear state by second variation. In r²SCAN the spin moments within atomic spheres are V ±2.22 μB. This calculation leaves out the U, so its moments and gap differ from the ground state's. Without spin–orbit coupling, and on a rough k-mesh, the gap is about 0.3 eV.", "The anisotropy is for 0 K, and includes the dipolar energy. We haven't tested the orbital moments against measurements.", "The remaining notes are on the crystal's structure and ground state.", "In our tests on five chlorides and bromides, the gap in r²SCAN with a U was up to 1.5 eV too narrow. We have tested no fluoride, whose gap may be several eV too narrow.", "r²SCAN+U can choose the wrong magnetic order, or give one to a crystal that really has none."], "structure": {"cell": {"a": 4.139, "c": 13.798}, "sites": [["In", "4e", 0, 0, 0.3476], ["V", "2a", 0, 0, 0], ["F", "4c", 0, 0.5, 0], ["F", "4e", 0, 0, 0.1506]], "relaxed_in": "r²SCAN+U (U = 1 eV on V)", "starting_structure": "a calculated one from the Alexandria database"}, "values": {"anisotropy_constant_MJ_per_m3": 0.018, "anisotropy_energy_meV_per_magnetic_atom": 0.014, "easy_axis": "c", "direction_is_clear_of_the_known_error": false, "orbital_moments_μB": {"spins along c": {"V": -0.023}, "spins along [1 −1 0]": {"V": -0.024}}}, "ground_state": {"method": "r²SCAN+U", "program": "dft", "energy_above_hull_meV_per_atom": 121, "magnetic_order": "antiferromagnetic"}, "notes_on_the_results": {"notes": ["The easiest direction comes out as c. Spins along [1 −1 0] cost 0.0135 meV per magnetic atom more, and along [110], the hardest, 0.0136. The barrier between the first two is K = 0.0184 MJ/m³, to within about 0.0002 from the k-points and their smearing. K is less than semilocal functionals usually miss by in an insulator, so which direction is easier isn't settled. The order has less symmetry than the crystal, and this is for the domain whose spins are reversed by the shortest step along [1 −1 1] and kept by that along [111].", "In meV per magnetic atom, the energy along [1 −1 0] less that along c is made of +0.0003 from spin–orbit coupling in second variation and +0.0133 from the dipolar fields between the atoms (without a sample's shape). Half the change in each element's spin–orbit energy is In −0.0012, V +0.0014, F +0.0010. That splits what two elements cause together equally between them, and would add up to the first part if second order were exact. Here the shares add up to +0.0011, which is far from it, so they are at best a rough guide to which element causes the anisotropy.", "Orbital moments are means over a site's atoms, projected on orthogonalised (Löwdin) atomic orbitals, in second variation, and positive where parallel to the atom's spin.", "The dipolar part is summed over the spin density of the run without spin–orbit coupling. It leaves out each atom's field on itself, taking an atom to be all the points that lie nearest to it. With touching spheres as the atoms, it would be +0.0135 meV per magnetic atom, in place of +0.0133.", "In its projected form, r²SCAN sees the spin density only along the direction that is being tested, so a tilt of the spins away from that direction has no exchange field.", "By the DFT code's own check, second variation's spin–orbit part may be off even in sign, through terms of higher order in the coupling or too coarse a k-mesh.", "The finest k-mesh has 576 points, with a smearing of 0.05 eV. The directions are compared by their free energies at that smearing. The PAW data and the cutoff, of 627 eV, are the defaults of the DFT code."]}, "run_times": {"this_property": ["r²SCAN single point (14 atoms, 72 k-points, spin-polarised): 18 s on 4 vCPUs (Intel Xeon).", "NumPy and SciPy, dipolar sum over the spin density: 10 s on 4 vCPUs (Intel Xeon).", "r²SCAN single point with force-theorem magnetic anisotropy, continued from the converged state (14 atoms, 72 k-points, 576-point k-mesh for the non-self-consistent bands, spin-polarised): 2.4 min on 4 vCPUs (Intel Xeon).", "Together these used 12 vCPU-minutes."]}}